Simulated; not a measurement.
{"formula": "BaZnO2", "space_group": "P3_121", "property": "a calculation that gave no result", "of": {"calculation": "a search for hops in a learned potential", "settings": {"ion": "Zn", "by": "interstitial"}}, "method": {"name": "a search for hops in a learned potential, for the crystal as relaxed in r²SCAN", "program": "UPET 0.3.1, and the DFT code"}, "notes": ["The remaining notes are on the crystal's structure and ground state.", "The gap in r²SCAN is typically 20 to 30% too narrow, by our tests."], "structure": {"cell": {"a": 5.881, "c": 6.729}, "sites": [["Ba", "3a", 0.346, 0, "1/3"], ["Zn", "3b", 0.4162, 0, "5/6"], ["O", "6c", 0.1272, 0.7036, 0.9593]], "relaxed_in": "r²SCAN", "starting_structure": "a measured one from the Crystallography Open Database"}, "ground_state": {"method": "r²SCAN", "program": "dft", "energy_above_hull_meV_per_atom": 0, "magnetic_order": "none"}, "notes_on_the_results": {"notes": ["No barrier is given for interstitial Zn, since the search in the learned potential failed to reach the saddle of a hop that may decide the barrier, and a second search, in PET-OMat, gave no sound path either. So DFT had no sound path to calculate. The search ran in the learned potential PET-MAD, in a supercell of 72 atoms that repeats every 10.2 Å, with the crystal's lattice held. The interstitial and its saddles were then relaxed again in a cell of 216 atoms (16.9 Å), whose energies are given. The potential has no notion of charge. The interstitial can rest in several forms. Form A is at (0.07, 0.15, 0.09), with 2 O at 2.03 Å and 2 Zn at 2.42 Å. Form B, which is 0.71 eV higher, is at (0.68, 0.10, 0.10), with 1 O at 1.86 Å and 2 Zn at 2.37 Å (1 atom of O has moved 1.8 Å). Form C, which is 0.13 eV lower, is at (0.52, 0.38, 0.08), with 4 O at 1.92 to 2.14 Å and 3 Zn at 2.57 to 2.88 Å (1 atom of Ba has moved 1.5 Å). Energies are counted from the interstitial's lowest form. The interstitial's lowest hops are one from form A to form A, of 1.28 Å, with its saddle at 0.57 eV; one from form C to form B, of 1.71 Å, at 0.98 eV in the smaller cell; one from form C to form A, of 2.30 Å, at 1.04 eV in the smaller cell; one from form C to form A, of 2.30 Å along ⟨1 −1 0⟩, at 1.06 eV in the smaller cell. A saddle that is given only for the smaller cell couldn't be followed into the larger. Of 23 candidate hops, 5 were followed to a saddle, and 1 of those proved to be several hops in a row. As the potential relaxes them, without DFT, the hops that it followed to a saddle cross the crystal along c at 1.06 eV, which fails a check and may be far off. That figure doesn't count as a value. Halfway along, and roughly relaxed by the potential in the smaller cell, one hop whose saddle wasn't reached lies at 0.41 eV. The search broke down there, so that is no result. Every barrier, place, length and energy here, but the perfect crystal's, comes from structures that the learned potential relaxed and DFT didn't. Fixed settings of the search for hops, unless a run says otherwise: BFGS relaxes the defect's forms to 0.015 eV/Å or for 150 steps, whichever comes first. A band starts with 5 to 9 images between its ends, and has springs of 1 eV/Å² and the improved tangent. FIRE moves it to 0.3 eV/Å or for 25 steps, and then, with its top image climbing and looser limits for the others, to 0.04 eV/Å or for 80 steps. A band that passes a resting place is split there. A top image that hasn't settled is then moved on its own, by BFGS. A hop is given up if its ends relax to other places, if over 0.12 eV/Å is left on its top image, or if an atom jumps over 2.2 Å between images. In a larger cell BFGS relaxes each form and saddle to 0.01 eV/Å or for 110 steps, with a saddle kept from moving along its band. Any band still running 120 minutes into the search is stopped, and so is any relaxation at 180 minutes. Within one search, any second potential only recalculates the energies, with no atom moved, and its figures aren't given here."]}, "run_times": {"this_calculation": ["The learned potential PET-MAD, relaxations and nudged elastic bands for an interstitial's hops (73 atoms, at least 5 paths, minima and saddles relaxed again with 217 atoms): 2.0 h on 16 vCPUs (AMD EPYC).", "The learned potential PET-OMat, relaxations and nudged elastic bands for an interstitial's hops (73 atoms, at least 13 paths, minima and saddles relaxed again with 217 atoms): 26 min on 16 vCPUs (Intel Xeon).", "Together these used 40 vCPU-hours."]}}